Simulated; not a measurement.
{"formula": "Na2LiPuBr6", "space_group": "R3", "property": "effective masses", "method": {"name": "r²SCAN+rVV10 without spin–orbit coupling or phonons, as the bare bands' conductivity masses, averaged over each edge's carriers at 300 K", "program": "The DFT code and BoltzTraP2 26.3.1"}, "notes": ["A carrier's mass is the harmonic mean over directions.", "The distance to the next band is the least at one k-point, among the states within 0.1 eV of the edge.", "The masses are averaged over magnetic domains.", "A density-of-states mass is that of one band with both spins which would hold as many carriers.", "The moments are held in their order, which a real crystal may have lost at 300 K. Another order, even of nearly the same energy, can halve or double a heavy mass.", "Values are capped at 50 mₑ. A heavier mass is only rough, and the interpolation's noise can make it far too light.", "In reality an actinide's 5f bands are much changed by spin–orbit coupling and by correlation, which are left out, so the figures for any edge that is made of them are only a rough guide.", "Coordinates of k are in the reciprocal axes of the conventional cell.", "The remaining notes are on the crystal's structure and ground state.", "A partly filled 5f shell has several states in r²SCAN, and a calculation can end in one that is up to 0.1 eV per atom above the lowest, with another gap and another ranking of the magnetic orders.", "r²SCAN puts the filled 5f levels of plutonium too high and the empty ones too low, so the real gap may be much wider than r²SCAN's, as it was by 1.5 to 2 eV in our tests of three dioxides.", "With spin–orbit coupling a gap in r²SCAN+rVV10 is usually too narrow, so it needn't be nearer the real one than the gap without.", "r²SCAN+rVV10 can choose the wrong magnetic order, or give one to a crystal that really has none."], "caution": "Some of these results are doubtful; see the notes after them.", "structure": {"cell": {"a": 7.199, "c": 19.521}, "sites": [["Na", "3a", 0, 0, 0], ["Na", "3a", 0, 0, 0.4967], ["Li", "3a", 0, 0, 0.1978], ["Pu", "3a", 0, 0, 0.6917], ["Br", "9b", 0.0302, 0.6897, 0.2664], ["Br", "9b", 0.0398, 0.3521, 0.7706]], "relaxed_in": "r²SCAN+rVV10", "starting_structure": "a calculated one from the Alexandria database"}, "values": {"electron_mass_mₑ": 43, "electron_masses_by_direction_mₑ": {"in the ab plane": "over 50", "along c": 28}, "electron_density_of_states_mass_mₑ": 16, "effective_density_of_conduction_states_at_300_K_per_cm3": 1.7e+21, "conduction_bottom_at": "zone-boundary point k = (0.5, 0, 0.5)", "distance_to_the_next_conduction_band_of_its_spin_eV": 0.01, "distance_to_the_conduction_bottom_of_the_other_spin_eV": 1.67, "hole_mass_mₑ": "over 50", "hole_masses_by_direction_mₑ": {"in the ab plane": "over 50", "along c": "over 50"}, "hole_density_of_states_mass_mₑ": 23, "effective_density_of_valence_states_at_300_K_per_cm3": 2.7e+21, "valence_top_at": "zone-boundary point k = (0.5, 0, 0.5)", "distance_to_the_next_valence_band_of_its_spin_eV": 0.2, "distance_to_the_valence_top_of_the_other_spin_eV": 1.76}, "ground_state": {"method": "r²SCAN+rVV10", "program": "dft", "energy_above_hull_meV_per_atom": 32, "magnetic_order": "ferromagnetic", "kind_of_order_is_decided_in_this_method": false}, "notes_on_the_results": {"notes": ["Electrons, whose edge lies at the zone-boundary point k = (0.5, 0, 0.5): 59 mₑ in the ab plane and 27.6 along c, with a harmonic mean of 42.9. Their density-of-states mass, that of one band with both spins which would hold as many carriers as all their valleys do, is 16.4 mₑ. At the edge's own wavevector, the next band of its spin lies 0.05 eV higher. Among the states within 0.1 eV of the edge, that vertical distance falls to about 0.01 eV. The other spin's edge lies about 1.67 eV higher.", "Holes, whose edge lies at the zone-boundary point k = (0.5, 0, 0.5): 1800 mₑ in the ab plane and 14000 along c, with a harmonic mean of 2500. Their density-of-states mass, that of one band with both spins which would hold as many carriers as all their valleys do, is 22.6 mₑ. At the edge's own wavevector, the next band of its spin lies 0.21 eV lower. Among the states within 0.1 eV of the edge, that vertical distance falls to about 0.20 eV. The other spin's edge lies about 1.76 eV lower.", "HSE06 puts the valence top at Γ, so the holes' masses may differ from these.", "The gap of these bands, 1.09 eV, is well under HSE06's, 3.40, so their edges may be other states than the real ones, or have other shapes.", "The remaining notes are on the crystal's structure and ground state.", "The ground state's moments on plutonium are the spins alone, without the orbital moments that spin–orbit coupling brings. The real moments on plutonium, and their order, may be quite different, or they may vanish.", "The magnetic order is undecided, since the lowest states are too close to rank with confidence.", "A distortion to a lower symmetry strains the crystal by up to 0.2% and shifts atoms by up to 0.01 Å, which is averaged out in the structure that is given."], "on_the_method": {"known_error": "We have no test on magnets or on bands as narrow as its electrons' and holes', whose masses depend strongly on the functional, and whose real carriers often hop as small polarons."}}, "run_times": {"this_property": ["r²SCAN+rVV10 single point with band energies, 4 runs (10 atoms, 150 k-points, spin-polarised): from 9.3 min (bands at 112 k-points) to 17 min (bands at 320 k-points) on 16 vCPUs (Intel Xeon), summing to 49 min.", "BoltzTraP2, band interpolation and Boltzmann transport (10 atoms, 6 bands, 126 irreducible k-points): 4 s on 4 vCPUs (Intel Xeon).", "Together these used 13 vCPU-hours."]}}